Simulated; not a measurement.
{"formula": "MoSi2", "space_group": "P6_222", "property": "a dopant's or impurity's charge states, levels and formation energy", "of": {"defect": "interstitial Al"}, "series": ["Guests between the atoms in MoSi2 (P6_222)", "Al between the atoms in different crystals"], "results": {"r²SCAN": {"method": {"name": "r²SCAN supercell at one k-point, searched from several starting structures in PBEsol, corrected for its size, and set against HSE06's band edges, with the energies of the states that are stable or nearly so from a larger supercell of 162 atoms at four k-points", "program": "VASP 6.6.1 for the supercells and the alignment of the band edges, and our DFT code for the host's permittivities, gap in HSE06 and competing phases, with our own scripts for the search, the relaxations and the size correction", "known_error": "As it's run here, against 10 measured levels of interstitials (all in Si or Ge), this method was 0.08 eV off on average, or 7% of the gap (18% at worst), where guessing mid-gap is 27% off. Any that it didn't find in the gap (2) count as at its edge. That passed our mark. For impurities of all sorts it missed our pass mark in Ge, since it lacked over a fifth of the levels and it often mistook the change from one guest to another: 29 levels were 24% of the gap off on average, and mostly too high. The tests of the method as it's run here weren't blind: the calculation, and our rules for which values count, were refined after results on those cases had been seen, though nothing was fitted to them. Formation energies were checked only for 8 interstitial 3d metals in Si, and were 0.43 eV (16%) from measured ones on average, and mostly too low.", "formation_energies": "They are VASP's, all lowered by 0.01 eV, which is our DFT code's difference from it on single points at a charge of +1, each with its own elements. That is because VASP's PAW files here are lighter."}, "values": {"host_band_gap_in_HSE06_eV": 0.54, "stable_charges": [3, 2, 1, 0], "further_charges_may_be_stable": true, "transition_levels": [{"charges": "+3/+2", "above_valence_band_eV": 0.2, "below_conduction_band_eV": 0.34}, {"charges": "+2/+1", "above_valence_band_eV": 0.26, "below_conduction_band_eV": 0.28}, {"charges": "+1/0", "rests_on": "a hydrogen-like model with r²SCAN's band mass", "above_valence_band_eV": 0.54, "below_conduction_band_eV": 0.0, "kind": "shallow donor"}], "formation_energy_with_fermi_level_at_valence_band_top_eV": {"+3": 5.98, "+2": 6.18, "+1": 6.44, "0": 6.97}, "formation_energy_with_fermi_level_in_mid_gap_eV": 6.71, "growth_for_these_energies": {"favours_the_defect": "most", "chemical_potentials_from_elements_at_0_K_eV": {"Al": -0.06}, "in_equilibrium_with": ["elemental Si", "solid MoAl₅ from the Materials Project"]}, "unpaired_electrons": {"+3": 0, "+2": 1, "+1": 0}, "capture_of_a_carrier": {"check_of_the_relaxation_energy": {"method": "r²SCAN in VASP, on its own structures, corrected for each cell's size", "in_the_first_supercell_at_one_k_point_eV": 0.08, "in_162_atoms_with_four_k_points_eV": 0.08}, "charge_before": 2, "captures": "electron", "zero_phonon_line_eV": 0.28, "relaxation_energy_eV": 0.08, "mean_phonon_energy_meV": null, "huang_rhys_factor": null, "classical_barrier_to_nonradiative_capture_eV": null, "emission_peak_if_radiative_eV": 0.2, "emission_width_at_300_K_eV": 0.15}}, "bader_charges": {"method": "Bader's partition of r²SCAN's density in our DFT code, on VASP's structures and spins, in units of e. They are usually much smaller than formal charges.", "doubt": "For this defect, or for many in silicon, our DFT code warned of the partition, or left some electrons in basins without a nucleus. So all these charges may be far off.", "by_the_cell's_charge": {"+3": {"guest": 2.03, "nearest_neighbours": [{"element": "Mo", "count": 5, "mean_charge": 0.06, "in_the_perfect_crystal": 0.18}, {"element": "Si", "count": 5, "mean_charge": -0.2, "in_the_perfect_crystal": -0.09}]}, "+2": {"guest": 2.02, "nearest_neighbours": [{"element": "Mo", "count": 5, "mean_charge": 0.05, "in_the_perfect_crystal": 0.18}, {"element": "Si", "count": 5, "mean_charge": -0.21, "in_the_perfect_crystal": -0.09}]}, "+1": {"guest": 2.03, "nearest_neighbours": [{"element": "Mo", "count": 5, "mean_charge": 0.03, "in_the_perfect_crystal": 0.18}, {"element": "Si", "count": 5, "mean_charge": -0.22, "in_the_perfect_crystal": -0.09}]}}}, "second_code": {"method": "Our DFT code repeated the stable states in r²SCAN as single points on VASP's structures and spins, with its own PAW files and its own energies of the elements. It then searched each for a lower electronic state, with the spin free and the atoms held. The structures, the band edges, any change in a larger supercell and any hydrogen-like estimate are taken from the first calculation, so those aren't checked.", "levels_above_valence_band": {"(+3/+2)": {"VASP_eV": 0.2, "dft_eV": 0.21, "difference_as_percent_of_the_gap": 2.0}, "(+2/+1)": {"VASP_eV": 0.26, "dft_eV": 0.27, "difference_as_percent_of_the_gap": 1.5}}, "formation_energy_from_the_elements_in_mid_gap": {"VASP_eV": 6.66, "dft_eV": 6.65, "difference_as_percent": -0.1}, "search_by_charge": {"+3": "It found no state more than 0.05 eV lower.", "+2": "It found no state more than 0.05 eV lower.", "+1": "It found no state more than 0.05 eV lower."}}}, "HSE06": {"method": {"name": "HSE06 supercell at one k-point, with the atoms relaxed from where r²SCAN left them after a search in PBEsol, and corrected for its size, with r²SCAN's changes of energy in a larger supercell of 162 atoms at four k-points", "program": "Our DFT code, after the semilocal runs in VASP 6.6.1, with our own scripts for the search, the relaxations and the size correction", "known_error": "As it's run here, against 9 measured levels of interstitials (all in Si or Ge), this method was 0.13 eV off on average, or 12% of the gap (28% at worst), where guessing mid-gap is 26% off. Any that it didn't find in the gap (2) count as at its edge. That missed our pass mark, since it lacked over a fifth of the levels. It gave no value for 1 more. For impurities of all sorts it missed our pass mark in Ge, since it lacked over a fifth of the levels and it often mistook the change from one guest to another: 30 levels were 24% of the gap off on average, and mostly too high. The tests of the method as it's run here weren't blind: the calculation, and our rules for which values count, were refined after results on those cases had been seen, though nothing was fitted to them."}, "values": {"host_band_gap_eV": 0.54, "stable_charges": [3, 2, 1, 0], "further_charges_may_be_stable": true, "transition_levels": [{"charges": "+3/+2", "above_valence_band_eV": 0.22, "below_conduction_band_eV": 0.31}, {"charges": "+2/+1", "above_valence_band_eV": 0.25, "below_conduction_band_eV": 0.28}, {"charges": "+1/0", "rests_on": "a hydrogen-like model with r²SCAN's band mass", "above_valence_band_eV": 0.54, "below_conduction_band_eV": 0.0, "kind": "shallow donor"}], "capture_of_a_carrier": {"check_of_the_relaxation_energy": {"method": "r²SCAN in VASP, on its own structures, corrected for each cell's size", "in_the_first_supercell_at_one_k_point_eV": 0.08, "in_162_atoms_with_four_k_points_eV": 0.08}, "charge_before": 2, "captures": "electron", "zero_phonon_line_eV": 0.28, "relaxation_energy_eV": 0.07, "mean_phonon_energy_meV": null, "huang_rhys_factor": null, "classical_barrier_to_nonradiative_capture_eV": null, "emission_peak_if_radiative_eV": 0.21, "emission_width_at_300_K_eV": 0.15}}}, "DD-RSH-CAM": {"method": {"name": "DD-RSH-CAM supercell at one k-point, with the atoms relaxed from where r²SCAN left them after a search in PBEsol, and corrected for its size, with r²SCAN's changes of energy in a larger supercell of 162 atoms at four k-points", "program": "Our DFT code, after the semilocal runs in VASP 6.6.1, with our own scripts for the search, the relaxations and the size correction", "known_error": "As it's run here, against 9 measured levels of interstitials (all in Si or Ge), this method was 0.23 eV off on average, or 20% of the gap (54% at worst), and mostly too high, where guessing mid-gap is 26% off. Any that it didn't find in the gap (2) count as at its edge. That missed our pass mark, since it lacked over a fifth of the levels. It gave no value for 1 more. For impurities of all sorts it missed our pass mark in Ge, since it lacked over a fifth of the levels and it often mistook the change from one guest to another: 30 levels were 23% of the gap off on average, and mostly too high. The tests of the method as it's run here weren't blind: the calculation, and our rules for which values count, were refined after results on those cases had been seen, though nothing was fitted to them."}, "values": {"host_band_gap_eV": 0.36, "stable_charges": [3, 2, 1, 0], "further_charges_may_be_stable": true, "transition_levels": [{"charges": "+3/+2", "above_valence_band_eV": 0.11, "below_conduction_band_eV": 0.25}, {"charges": "+2/+1", "above_valence_band_eV": 0.15, "below_conduction_band_eV": 0.21}, {"charges": "+1/0", "rests_on": "a hydrogen-like model with r²SCAN's band mass", "above_valence_band_eV": 0.36, "below_conduction_band_eV": 0.0, "kind": "shallow donor"}]}}}, "agreement": "The functionals r²SCAN, HSE06 and DD-RSH-CAM agree that this defect can turn positive (a donor level), and that it is stable at a charge of +3, +2, +1 and 0. A level counts here however deep it is, and needn't dope the crystal. Further charges may be stable in each. Of the levels that can be compared, (+3/+2) differs most: r²SCAN, HSE06 and DD-RSH-CAM put it 37%, 41% and 31% of the way up their gaps, and differ by 10% of the gap. These results aren't independent: the hybrids start from r²SCAN's structures and spins, or from each other's, and try no other charge, and r²SCAN takes HSE06's band edges.", "formation_energy_from_the_elements_in_mid_gap": {"about": "The guest comes from its element at 0 K, and any atom that it replaces returns to its own, so no compound limits their chemical potentials. The Fermi level is in the middle of HSE06's gap, and each method has its own lowest charge there. The elements have r²SCAN's structures and magnetic orders in each method, but for weak moments and moves worth under 0.05 eV, and any change that r²SCAN found in a larger supercell is added in each. Unless it's noted otherwise, the r²SCAN and rev-vdW-DF2 values are VASP's, shifted by our DFT code's difference from it on single points in r²SCAN. The HSE06 value comes from the same code and supercells as its levels, with no dispersion forces. The rev-vdW-DF2 value comes from single points in VASP on r²SCAN's structures and spins, at each charge within 0.5 eV of the lowest in r²SCAN. HSE06's and rev-vdW-DF2's formation energies haven't been checked against measurements.", "r²SCAN": {"program": "VASP, shifted towards our DFT code", "charge": 1, "energy_eV": 6.65}, "HSE06": {"program": "our DFT code", "charge": 1, "energy_eV": 6.98, "by_charge_with_fermi_level_at_valence_band_top_eV": {"+3": 6.23, "+2": 6.45, "+1": 6.71}}, "rev-vdW-DF2": {"program": "VASP, shifted towards our DFT code", "charge": 1, "energy_eV": 6.88}, "agreement": {"on_the_sign": "they agree", "spread_eV": 0.33, "spread_as_percent_of_the_mean_size": 5}}, "explaining_quantities": {"about": "These are for the first supercell, and the charges that came out stable, except those whose energy is only an estimate. Each functional relaxes from the last one's structure, and stops once it's predicted to gain under 8 meV more (16 in r²SCAN, after its first step), so distances may be a few hundredths of an Å off its own minimum, or still the last one's. One k-point can split bonds that should be equal, by as much as 6% for a soft centre in a narrow gap, and so a splitting of that size doesn't show a real distortion. A guest's move off its site may be false too. Orbitals are Kohn–Sham ones at the supercell's one k-point, which misses the band edges, and count from that functional's own valence-band top with no correction for the cell's charge, so they aren't transition levels. The nearest atoms needn't all be bonded.", "host_band_edges_on_r²SCAN's_structure_with_the_mean_potentials_aligned": {"r²SCAN": {"valence_band_top_eV": 0.0, "conduction_band_bottom_eV": 0.16}, "HSE06": {"valence_band_top_eV": -0.21, "conduction_band_bottom_eV": 0.32}}, "host_static_permittivity_in_r²SCAN_principal_values": [47.0, 55.0, 55.0], "r²SCAN": {"moments_and_shares": "within VASP's atomic spheres", "by_charge": {"+3": {"no_atom_moved_in_this_functional": true, "nearest_atoms_Å": {"Si": [2.44, 2.5, 2.57, 2.62, 2.62, 3.03], "Mo": [2.57, 2.61, 2.65, 2.74, 2.74]}, "largest_move_of_a_host_atom_Å": 2.32, "the_cell's_moment_μB": 0, "highest_filled_orbital": {"eV": -0.4, "percent_on_the_guest": 0}, "lowest_empty_orbital": {"eV": 0.23, "percent_on_the_guest": 0}}, "+2": {"no_atom_moved_in_this_functional": true, "nearest_atoms_Å": {"Si": [2.43, 2.5, 2.57, 2.62, 2.62, 3.02], "Mo": [2.57, 2.61, 2.64, 2.74, 2.75]}, "largest_move_of_a_host_atom_Å": 2.31, "the_cell's_moment_μB": 1, "moment_on_the_guest_μB": 0.0, "highest_filled_orbital": {"eV": 0.1, "percent_on_the_guest": 1}, "lowest_empty_orbital": {"eV": 0.24, "percent_on_the_guest": 1}}, "+1": {"nearest_atoms_Å": {"Si": [2.43, 2.5, 2.56, 2.61, 2.62, 3.0], "Mo": [2.56, 2.6, 2.63, 2.75, 2.75]}, "largest_move_of_a_host_atom_Å": 2.29, "the_cell's_moment_μB": 0, "highest_filled_orbital": {"eV": 0.1, "percent_on_the_guest": 1}, "lowest_empty_orbital": {"eV": 0.43, "percent_on_the_guest": 0}}}}, "HSE06": {"moments_and_shares": "Hirshfeld's and Voronoi's, in our DFT code", "by_charge": {"+3": {"nearest_atoms_Å": {"Si": [2.44, 2.5, 2.57, 2.62, 2.63, 3.03], "Mo": [2.57, 2.61, 2.65, 2.73, 2.74]}, "largest_move_of_a_host_atom_Å": 2.32, "the_cell's_moment_μB": 0, "highest_filled_orbital": {"eV": -0.41, "percent_on_the_guest": 0}, "lowest_empty_orbital": {"eV": 0.6, "percent_on_the_guest": 1}}, "+2": {"nearest_atoms_Å": {"Si": [2.44, 2.5, 2.57, 2.62, 2.62, 3.02], "Mo": [2.57, 2.61, 2.65, 2.74, 2.74]}, "largest_move_of_a_host_atom_Å": 2.31, "the_cell's_moment_μB": 1, "moment_on_the_guest_μB": 0.01, "highest_filled_orbital": {"eV": 0.16, "percent_on_the_guest": 1}, "lowest_empty_orbital": {"eV": 0.59, "percent_on_the_guest": 1}}, "+1": {"nearest_atoms_Å": {"Si": [2.43, 2.5, 2.56, 2.61, 2.62, 3.01], "Mo": [2.56, 2.6, 2.64, 2.75, 2.76]}, "largest_move_of_a_host_atom_Å": 2.29, "the_cell's_moment_μB": 0, "highest_filled_orbital": {"eV": 0.14, "percent_on_the_guest": 1}, "lowest_empty_orbital": {"eV": 0.79, "percent_on_the_guest": 1}}}}, "DD-RSH-CAM": {"moments_and_shares": "Hirshfeld's and Voronoi's, in our DFT code", "by_charge": {"+3": {"nearest_atoms_Å": {"Si": [2.44, 2.5, 2.57, 2.62, 2.63, 3.03], "Mo": [2.57, 2.61, 2.65, 2.74, 2.74]}, "largest_move_of_a_host_atom_Å": 2.32, "the_cell's_moment_μB": 0, "highest_filled_orbital": {"eV": -0.41, "percent_on_the_guest": 0}, "lowest_empty_orbital": {"eV": 0.42, "percent_on_the_guest": 1}}, "+2": {"nearest_atoms_Å": {"Si": [2.44, 2.5, 2.57, 2.62, 2.62, 3.02], "Mo": [2.57, 2.61, 2.65, 2.74, 2.75]}, "largest_move_of_a_host_atom_Å": 2.31, "the_cell's_moment_μB": 1, "moment_on_the_guest_μB": 0.01, "highest_filled_orbital": {"eV": 0.13, "percent_on_the_guest": 1}, "lowest_empty_orbital": {"eV": 0.41, "percent_on_the_guest": 1}}, "+1": {"nearest_atoms_Å": {"Si": [2.43, 2.5, 2.57, 2.61, 2.62, 3.01], "Mo": [2.57, 2.6, 2.64, 2.75, 2.76]}, "largest_move_of_a_host_atom_Å": 2.29, "the_cell's_moment_μB": 0, "highest_filled_orbital": {"eV": 0.11, "percent_on_the_guest": 1}, "lowest_empty_orbital": {"eV": 0.6, "percent_on_the_guest": 1}}}}}, "structure": {"host": {"relaxed_in": "r²SCAN", "relaxed_by": "our DFT code", "cell": {"a": 4.584, "c": 6.577}, "sites": [["Mo", "3c", 0.5, 0, 0], ["Si", "6i", 0.1639, 0.3278, 0]], "starting_structure": "a calculated one from the Materials Project"}, "defect_in_r²SCAN": {"supercell_vectors_Å": [[0.0, -7.94, -6.577], [0.0, -7.94, 6.577], [-9.168, 0.0, -6.577]], "the_16_nearest_atoms_from_the_guest_by_charge_Å": {"+3": [["Si", -0.17, 2.41, 0.36], ["Si", -0.02, -1.21, -2.18], ["Si", -2.27, -1.19, 0.01], ["Mo", 0.01, -2.57, 0.02], ["Mo", 1.19, -0.54, 2.27], ["Si", -1.13, 0.74, 2.25], ["Si", 2.33, -1.2, 0.06], ["Mo", 0.04, 1.45, -2.21], ["Mo", 2.32, 1.46, 0.04], ["Mo", -2.33, 1.45, 0.04], ["Si", -1.14, -1.8, 2.16], ["Si", 2.28, 0.02, -2.12], ["Si", -2.25, 0.11, -2.16], ["Si", 1.22, 2.1, 2.3], ["Si", 1.14, 3.43, -1.07], ["Si", 1.24, -3.18, 2.14]], "+2": [["Si", -0.16, 2.41, 0.33], ["Si", -0.03, -1.21, -2.19], ["Si", -2.27, -1.19, 0.01], ["Mo", 0.01, -2.57, 0.01], ["Mo", 1.19, -0.53, 2.26], ["Si", -1.13, 0.75, 2.24], ["Si", 2.33, -1.2, 0.06], ["Mo", 0.02, 1.43, -2.22], ["Mo", 2.33, 1.45, 0.03], ["Mo", -2.33, 1.45, 0.04], ["Si", -1.14, -1.79, 2.15], ["Si", 2.28, 0.02, -2.13], ["Si", -2.25, 0.11, -2.16], ["Si", 1.21, 2.11, 2.27], ["Si", 1.14, 3.44, -1.08], ["Si", 1.24, -3.18, 2.15]], "+1": [["Si", -0.14, 2.4, 0.3], ["Si", -0.03, -1.2, -2.19], ["Si", -2.27, -1.18, 0.0], ["Mo", 0.01, -2.56, 0.01], ["Mo", 1.19, -0.52, 2.25], ["Si", -1.12, 0.76, 2.23], ["Si", 2.34, -1.18, 0.05], ["Mo", 0.01, 1.42, -2.22], ["Mo", 2.34, 1.43, 0.02], ["Mo", -2.33, 1.47, 0.03], ["Si", -1.13, -1.77, 2.15], ["Si", 2.28, 0.02, -2.14], ["Si", -2.25, 0.12, -2.17], ["Si", 1.21, 2.12, 2.25], ["Si", 1.13, 3.45, -1.1], ["Si", 1.24, -3.16, 2.15]]}}}, "notes": {"on all the methods": ["Charges from +3 to +1 were calculated, in a supercell of 72 atoms whose images lie 10.3 Å apart. There, at one mean-value k-point, away from Γ, VASP relaxed 51 defect structures with PBEsol, and then, with r²SCAN, the best at each charge that the defect held. A relaxation stops, often at its first step in the second functional, once it is predicted to gain under 4 meV more in the first or 8 meV in the second (16 after its first step), and that gain is counted. One that runs out of steps may have up to 50 meV left. The size correction (after Kumagai and Oba) uses a static permittivity of 47 to 55 by axis. That permittivity may not be converged. Of the structures in PBEsol, 36 began from random places, at charges of +3, +2 and +1, and two of these came to no usable end. Where PBEsol left other forms near the best there, the lowest few were relaxed in r²SCAN too. That stage, with its finds carried to nearby charges, lowered the first supercell's own state by 0.26 eV at +3, 0.19 eV at +2 and 0.34 eV at +1. Since the first supercell's size can decide between close structures, one more of them, at a charge of +1, was relaxed in r²SCAN in a larger one too. No clearly lower state came of that.", "No run was made at a charge of 0, so a deeper state there isn't ruled out. No run was made at a negative charge, since the search stops where PBEsol shows no level of the defect's own for more electrons, so such a state isn't ruled out. That near the valence-band top, and at so high a charge, (+3/+2) and (+2/+1) may not lie in the gap at all, given the error of the correction for the cell's size.", "Only its likeliest places and some random ones were calculated, so a lower one may have been missed.", "A guest that takes a host atom's site, and leaves that atom between the others, can count as this defect too, but the search often misses such forms. The values aren't compared with those of the two as separate defects, which may cost less.", "At a charge of +3, +2 and +1 it has in effect taken one Si's site in the first supercell, so the atom without a site is the host's.", "Only the nearest neighbours are listed, so longer bonds may be left out.", "Every value leaves out spin–orbit coupling, which in r²SCAN hardly changes the host's gap.", "The host was relaxed with its symmetry kept. On a coarser k-mesh that both codes took, VASP's gap with the supercell's PAW files differs from our DFT code's in HSE06 by +0.002 eV (+0.4%), and in DD-RSH-CAM by −0.005 eV (−1.4%).", "DD-RSH-CAM's share of exact exchange comes from the electronic permittivity in r²SCAN, and wasn't made self-consistent. Fitted to the screening in the random-phase approximation on r²SCAN's bands, its inverse range is 1.50 Å⁻¹.", "The search can still miss a lower structure. In 91 settled defects of a random sample, twelve further random starting structures at each charge that they held lowered the least energy at some Fermi level by over 0.1 eV in 11, in r²SCAN's first supercell. The median of those falls was 0.4 eV (17% of the gap), and the largest 1.9 eV. Counting unstable charges too, 27 of 424 states fell by over 0.1 eV. This record's values include no such further random structures.", "At a charge of +3, +2 and +1, the stage with random starts replaced the search's earlier state, for a gain of under 0.5 eV. That earlier state may not have gone on to any larger supercell or hybrid, where it could be the lower. ", "To scale any error here, 0.1 eV is 19% of this crystal's gap in HSE06. The tests and other runs of ours that the methods' notes cite mostly used earlier builds of the programs."], "on r²SCAN": ["Aligned by the mean electrostatic potential, HSE06's valence-band top lies 0.21 eV below r²SCAN's, and its conduction-band bottom 0.16 eV above r²SCAN's, whose gap is 0.16 eV with the supercell's settings. Unless it is said below, a deep level stays put while those edges move, so its depth changes by that edge's shift.", "With r²SCAN, VASP also relaxed the states that are stable or nearly so in a larger supercell, of 162 atoms whose images lie 13.2 Å apart, and corrected them likewise. That changed their energies by −0.01 eV at +3, −0.06 eV at +2 and −0.11 eV at +1. In that cell they and the perfect crystal were last relaxed with four k-points in place of one, which by itself changed their energies by up to 0.02 eV. The results include those changes, while the structures and the relaxation that follows a capture are the first cell's. Any other charge takes the change of the nearest one that was repeated. Counting from the valence-band top, the first cell alone gave (+3/+2) at 0.25 eV; (+2/+1) at 0.31 eV; (+1/0) shallow, under 0.01 eV from the conduction-band bottom by a hydrogen-like model.", "The level (+1/0) is shallow: no supercell had that charge, and a hydrogen-like model with a calculated band mass of 0.42 free-electron masses binds it by under 0.01 eV.", "At a charge of +3, it has 5 Si at 2.44 to 2.62 Å and 5 Mo at 2.57 to 2.74 Å, and one Si atom has moved 2.3 Å away from it. At a charge of +2, with one unpaired electron and 45% of the atoms' spin on four Mo, it has 5 Si at 2.43 to 2.62 Å and 5 Mo at 2.57 to 2.75 Å, and one Si atom has moved 2.3 Å away from it. At a charge of +1, it has 5 Si at 2.43 to 2.62 Å and 5 Mo at 2.56 to 2.75 Å, and one Si atom has moved 2.3 Å away from it.", "From its element at 0 K, whatever else that would form, it costs 0.06 eV less.", "At a charge of +2 the defect can capture an electron from the conduction-band bottom, which frees 0.28 eV. The atoms then move, by 0.9 amu^½ Å in mass-weighted distance, and give 0.08 eV to phonons, so the emission peaks at 0.20 eV. Of that relaxation, 0.02 eV is the correction for the cell's size, mostly for the ions' polarisation beyond it. The motion and its forces are only those within the cell. They relax too little within the cell for the phonons' energy to be told from noise, but by a classical estimate the band is 0.15 eV wide at half its height at 300 K. As it came, that energy is 37 meV, for a Huang–Rhys factor of 2.0, which is only for information. The two states' parabolas cross 0.14 eV up, which is the classical barrier to capture without light. Any error in HSE06's gap passes into these energies. With so little relaxation the barrier can't be told from noise either. In our tests of an earlier version of this method in GaN, emission peaks were 0.15 to 0.9 eV too low, or 4 to 26% of its gap.", "The level (+3/+2) lies inside r²SCAN's own valence band, and would leave the gap if it moved with that edge to HSE06's. The charge +2 is stable by only 0.03 eV, which is within this method's error, so it may not be stable at all.", "The chemical potentials rest on energies at 0 K in r²SCAN, by our DFT code, of the elements, the host and any competing phases, each relaxed within its symmetry and searched for lower magnetic states in small cells. Those phases were picked from lists of known and predicted crystals by earlier calculations and learned potentials' estimates, so one may have been missed. Unmeasured cells that seem to be only the host with a little of the guest weren't counted."], "on HSE06": ["Our DFT code then relaxed the perfect cell and three of the defect's structures in HSE06, on the same lattice. The perfect cell's atoms hardly moved. The valence-band top and the gap of 0.54 eV are HSE06's by our DFT code for the crystal's own cell, whose atoms were relaxed likewise, but on a k-mesh and with its symmetry kept. That hardly changed the gap.", "At each structure's end our DFT code searched for a lower electronic state, with the net spin free. The atoms were held in that search, so it can miss a state that is lower only once they have moved. For the states that count it found none more than 0.03 eV lower.", "With r²SCAN, VASP also relaxed the states that are stable or nearly so in a larger supercell, of 162 atoms whose images lie 13.2 Å apart, and corrected them likewise. That changed their energies by −0.01 eV at +3, −0.06 eV at +2 and −0.11 eV at +1. In that cell they and the perfect crystal were last relaxed with four k-points in place of one, which by itself changed their energies by up to 0.02 eV. HSE06 wasn't run in that cell, and its energies at those charges are given the same changes. Any other charge takes the change of the nearest one that was repeated.", "As the Fermi level rises through the gap, the defect's charge goes from +3 to +2, then +1, then 0. (+3/+2) lies 0.22 eV above the valence-band top and 0.31 eV below the conduction-band bottom. (+2/+1) lies 0.25 eV above the valence-band top and 0.28 eV below the conduction-band bottom. (+1/0) is shallow: no supercell had that charge, and a hydrogen-like model with a calculated band mass of 0.42 free-electron masses binds it by under 0.01 eV. No negative state was found to be stable in the gap.", "Counting from the valence-band top, the study from r²SCAN's energies, in the same gap, has (+3/+2) at 0.20 eV; (+2/+1) at 0.26 eV; (+1/0) shallow, under 0.01 eV from the conduction-band bottom by a hydrogen-like model.", "At a charge of +3, it has 5 Si at 2.44 to 2.63 Å and 5 Mo at 2.57 to 2.74 Å, and one Si atom has moved 2.3 Å away from it. At a charge of +2, with one unpaired electron and 42% of the atoms' spin on four Mo and one Si, it has 5 Si at 2.44 to 2.62 Å and 5 Mo at 2.57 to 2.74 Å, and one Si atom has moved 2.3 Å away from it. At a charge of +1, it has 5 Si at 2.43 to 2.62 Å and 5 Mo at 2.56 to 2.76 Å, and one Si atom has moved 2.3 Å away from it.", "The defect's own relaxation in HSE06 gained 0.01 eV at +3, 0.01 eV at +2 and 0.01 eV at +1.", "At a charge of +2 the defect can capture an electron from the conduction-band bottom, which frees 0.28 eV. The atoms then move, by 0.9 amu^½ Å in mass-weighted distance, and give 0.07 eV to phonons, so the emission peaks at 0.21 eV. They relax too little within the cell for the phonons' energy to be told from noise, but by a classical estimate the band is 0.15 eV wide at half its height at 300 K. As it came, that energy is 42 meV, for a Huang–Rhys factor of 1.8, which is only for information. The two states' parabolas cross 0.15 eV up, which is the classical barrier to capture without light. Any error in HSE06's gap passes into these energies. With so little relaxation the barrier can't be told from noise either. This hybrid's light, as it's calculated here, wasn't checked against measurement.", "A shallow level's depth isn't the hybrid's own, since the model takes the mass and permittivity that the study in r²SCAN used. The charge +2 is stable by only 0.01 eV, which is within this method's error, so it may not be stable at all."], "on DD-RSH-CAM": ["Our DFT code then relaxed the perfect cell and three of the defect's structures in DD-RSH-CAM, on the same lattice. The perfect cell's atoms hardly moved. The valence-band top and the gap of 0.36 eV are DD-RSH-CAM's by our DFT code for the crystal's own cell, whose atoms were relaxed likewise, but on a k-mesh and with its symmetry kept. That hardly changed the gap. DD-RSH-CAM's share of exact exchange falls from 100% at short range to 4% at long range, which is the inverse of the crystal's electronic permittivity, and is half way between at 0.3 Å. Where a band edge is made of d levels whose shell isn't full, DD-RSH-CAM's gap can be far too wide: by 1 to 3 eV in the monoxides from MnO to NiO (Liu et al., 2020, J. Phys.: Condens. Matter 32, 015502). In our tests it is 0.7 eV too wide in TiO₂, whose shell is empty, and in LiCoO₂, whose cobalt has no moment, it is 6.5 eV where HSE06 gives 4.2.", "At each structure's end our DFT code searched for a lower electronic state, with the net spin free. The atoms were held in that search, so it can miss a state that is lower only once they have moved. For the states that count it found none more than 0.03 eV lower.", "With r²SCAN, VASP also relaxed the states that are stable or nearly so in a larger supercell, of 162 atoms whose images lie 13.2 Å apart, and corrected them likewise. That changed their energies by −0.01 eV at +3, −0.06 eV at +2 and −0.11 eV at +1. In that cell they and the perfect crystal were last relaxed with four k-points in place of one, which by itself changed their energies by up to 0.02 eV. DD-RSH-CAM wasn't run in that cell, and its energies at those charges are given the same changes. Any other charge takes the change of the nearest one that was repeated.", "As the Fermi level rises through the gap, the defect's charge goes from +3 to +2, then +1, then 0. (+3/+2) lies 0.11 eV above the valence-band top and 0.25 eV below the conduction-band bottom. (+2/+1) lies 0.15 eV above the valence-band top and 0.21 eV below the conduction-band bottom. (+1/0) is shallow: no supercell had that charge, and a hydrogen-like model with a calculated band mass of 0.42 free-electron masses binds it by under 0.01 eV. No negative state was found to be stable in the gap.", "Counting from the valence-band top, the study from r²SCAN's energies, in HSE06's gap of 0.5 eV, has (+3/+2) at 0.20 eV; (+2/+1) at 0.26 eV; (+1/0) shallow, under 0.01 eV from the conduction-band bottom by a hydrogen-like model. That puts (+3/+2) 0.34 eV and (+2/+1) 0.28 eV below HSE06's conduction-band bottom.", "At a charge of +3, it has 5 Si at 2.44 to 2.63 Å and 5 Mo at 2.57 to 2.74 Å, and one Si atom has moved 2.3 Å away from it. At a charge of +2, with one unpaired electron and 42% of the atoms' spin on four Mo and one Si, it has 5 Si at 2.44 to 2.62 Å and 5 Mo at 2.57 to 2.75 Å, and one Si atom has moved 2.3 Å away from it. At a charge of +1, it has 5 Si at 2.43 to 2.62 Å and 5 Mo at 2.57 to 2.76 Å, and one Si atom has moved 2.3 Å away from it.", "The defect's own relaxation in DD-RSH-CAM gained 0.01 eV at +3, 0.01 eV at +2 and 0.01 eV at +1.", "A shallow level's depth isn't the hybrid's own, since the model takes the mass and permittivity that the study in r²SCAN used. The charge +2 is stable by only 0.02 eV, which is within this method's error, so it may not be stable at all."]}, "run_times": ["HSE06 single point, with a search for lower states, in our DFT code, 2 runs (72 to 73 atoms): 261 to 317 s each on 8 vCPUs (Intel Xeon).", "HSE06 relaxation, with a search for lower states, in our DFT code, 4 runs (72 to 73 atoms): 77 to 755 s each on 8 vCPUs (AMD EPYC, Intel Xeon).", "HSE06 band edges of the host in our DFT code, 2 runs (9 atoms): 5 to 23 s each on 16 vCPUs (AMD EPYC, Intel Xeon).", "HSE06 relaxation of the host's own cell in our DFT code (9 atoms): 14 s on 8 vCPUs (AMD EPYC).", "DD-RSH-CAM single point, with a search for lower states, in our DFT code (72 atoms): 282 s on 8 vCPUs (AMD EPYC).", "DD-RSH-CAM relaxation, with a search for lower states, in our DFT code, 4 runs (72 to 73 atoms): 126 to 1,146 s each on 8 vCPUs (AMD EPYC, Intel Xeon).", "DD-RSH-CAM band edges of the host in our DFT code (9 atoms): 10 s on 16 vCPUs (AMD EPYC).", "DD-RSH-CAM relaxation of the host's own cell in our DFT code (9 atoms): 30 s on 8 vCPUs (Intel Xeon).", "DD-RSH-CAM band edges of the host in our DFT code (9 atoms): 13 s on 8 vCPUs (AMD EPYC).", "HSE06 single point of a reference in our DFT code (1 atoms): 11 s on 8 vCPUs (AMD EPYC).", "r²SCAN single point, with a search for lower states, in our DFT code, 4 runs (72 to 73 atoms): 40 to 130 s each on 8 vCPUs (AMD EPYC, Intel Xeon).", "r²SCAN single point of a reference in our DFT code (1 atoms): 3 s on 8 vCPUs (AMD EPYC)."]}